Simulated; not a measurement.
{"formula": "Pd15PtBi4", "space_group": "P4/mmm", "property": "relaxed structure and formation energy", "method": {"name": "r²SCAN", "program": "dft", "known_error": "On compounds other than oxides and halides in our tests, it missed measured formation enthalpies by 0.06 eV per atom and volumes by 1.6% on average. Its competing phases and elements may have used any of our builds. Put on one zero, their energies agreed within 0.13 meV per atom in nine of ten, but about one magnetic run in fifty ended in another state."}, "notes": ["A learned potential took the relaxation's first steps, and DFT finished it. No distortion of lower symmetry was looked for, except any that an order of spins or orbitals brings, so the crystal may be unstable against one.", "The values with spin–orbit coupling rest on a further run, with no atom moved. All the others leave it out. In our tests on four compounds of Pb, formation energies lay 0.12 eV per atom below measured enthalpies on average without the coupling, and 0.03 below with it.", "The hull is built from a list of measured and predicted phases of these elements, in the same method. Most of those were relaxed by a learned potential and then loosely by DFT, which in a few left the potential's cell as it was.", "In our tests the cohesive energies of 22 transition metals missed by 0.4 eV per atom on average, and a compound carries its elements' errors in proportion.", "Without spin–orbit coupling, which lowers free atoms of Tl, Pb, Bi and Po, the cohesive energy is too high.", "The states at the Fermi level are averaged over about 0.1 eV.", "A label such as Pd1 counts that element's sites, in the structure's order.", "The formation energy is relative to fcc Pd (ferromagnetic in r²SCAN, unlike the real metal; the moments lower that metal by about 10 meV per Pd atom), fcc Pt and rhombohedral Bi.", "Our list of phases has no other structure of this formula, so none was compared."], "structure": {"cell": {"a": 4.064, "c": 20.318}, "sites": [["Pd", "1a", 0, 0, 0], ["Pd", "2e", 0, 0.5, 0.5], ["Pd", "2g", 0, 0, 0.2002], ["Pd", "2g", 0, 0, 0.4004], ["Pd", "4i", 0, 0.5, 0.0938], ["Pd", "4i", 0, 0.5, 0.2979], ["Pt", "1c", 0.5, 0.5, 0], ["Bi", "2h", 0.5, 0.5, 0.187], ["Bi", "2h", 0.5, 0.5, 0.3961]], "relaxed_in": "r²SCAN", "before_relaxation": {"source": "a calculated one from the Alexandria database", "space_group": "P4/mmm", "cell": {"a": 4.105, "c": 20.478}, "sites": [["Pd", "1a", 0, 0, 0], ["Pd", "2e", 0, 0.5, 0.5], ["Pd", "2g", 0, 0, 0.1996], ["Pd", "2g", 0, 0, 0.4], ["Pd", "4i", 0, 0.5, 0.0936], ["Pd", "4i", 0, 0.5, 0.2975], ["Pt", "1c", 0.5, 0.5, 0], ["Bi", "2h", 0.5, 0.5, 0.1878], ["Bi", "2h", 0.5, 0.5, 0.3964]]}}, "values": {"formation_energy_eV_per_atom": -0.193, "energy_above_hull_meV_per_atom": 15, "cohesive_energy_eV_per_atom": 4.01, "band_gap_eV": 0.0, "states_at_fermi_level_per_eV_per_atom": 0.37, "unenhanced_sommerfeld_coefficient_mJ_per_K2_per_mol_of_atoms": 0.88, "density_g_per_cm3": 13.0, "volume_Å3_per_atom": 16.78, "magnetic_order": "none", "formation_energy_with_spin_orbit_eV_per_atom": -0.146, "band_gap_with_spin_orbit_eV": 0.0, "states_at_fermi_level_with_spin_orbit_per_eV_per_atom": 0.47, "dimensions_of_bonding": 3, "is_polar": false, "nearest_neighbours_Å": {"Pd–Bi": 2.78, "Pd–Pd": 2.79, "Pd–Pt": 2.79}, "neighbours": {"Pd1": "8 Pd at 2.79 Å and 4 Pt at 2.87 Å [cuboctahedron]", "Pd2, Pd4 and Pd6": "8 Pd at 2.84 to 2.91 Å and 4 Bi at 2.85 to 3.03 Å [cuboctahedron]", "Pd3": "8 Pd (4 at 2.84 and 4 at 2.97 Å) and 4 Bi at 2.89 Å [cuboctahedron]", "Pd5": "2 Bi at 2.78 Å, 8 Pd (2 at 2.79, 4 at 2.87 and 2 at 2.97 Å) and 2 Pt at 2.79 Å [cuboctahedron]", "Pt": "12 Pd (8 at 2.79 and 4 at 2.87 Å) [cuboctahedron]", "Bi1 and Bi2": "12 Pd at 2.78 to 3.03 Å [cuboctahedron]"}, "shortest_distances_of_other_pairs_Å": {"Pt–Bi": 3.8}, "lowest_mixture_of_other_formulas": [{"formula": "Pd3Bi", "space_group": "Pmma", "share_of_atoms": 0.533, "formation_energy_eV_per_atom": -0.239, "structure_is_from": "the Materials Project"}, {"formula": "Pd5Bi", "space_group": "C2/m", "share_of_atoms": 0.4, "formation_energy_eV_per_atom": -0.195, "structure_is_from": "Alexandria"}, {"formula": "PdPt3", "space_group": "Cmmm", "share_of_atoms": 0.067, "formation_energy_eV_per_atom": -0.03, "structure_is_from": "Alexandria"}], "energy_above_that_mixture_meV_per_atom": 15}, "notes_on_the_results": {"notes": ["The relaxed crystal is itself among the listed phases, one from Alexandria.", "No lower state came from starting with parallel or opposed spins."]}, "run_times": {"relaxation_and_ground_state": ["The learned potential PET-MAD, first guess at the structure, which DFT may not use (20 atoms): 13 s on 4 vCPUs (Intel Xeon).", "r²SCAN single point, 9 runs: from 13 s (20 atoms, 98 k-points, light settings) to 2.1 min (40 atoms, 50 k-points, spin-polarised, light settings) on 4 vCPUs, summing to 7.3 min.", "r²SCAN single point (20 atoms, 98 k-points, spin-polarised, light settings): 11 s on 16 vCPUs (AMD EPYC).", "r²SCAN single point (40 atoms, 72 k-points, spin-polarised, light settings): 4 s on one H100 GPU.", "r²SCAN relaxation (20 atoms, 128 k-points, 6 steps): 58 s on 4 vCPUs (Intel Xeon 6975P-C).", "r²SCAN single point with band energies (20 atoms, 128 k-points, bands at 96 k-points): 58 s on 4 vCPUs (Intel Xeon 6975P-C).", "r²SCAN single point with density of states (20 atoms, 50 k-points, 400-point k-mesh for the density of states): 43 s on 4 vCPUs (Intel Xeon Platinum 8488C).", "r²SCAN+SOC single point with density of states (20 atoms, 50 k-points, 400-point k-mesh for the density of states): 58 s on 16 vCPUs (AMD EPYC).", "Together these used 59 vCPU-minutes and 4 s of an H100."]}}